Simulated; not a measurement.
{"series": "Permittivity and gap: perovskite BaTiO₃ with 1 La for Ba in 8 formula units, made neutral, with its cations in a quasi-random order, stress-free", "what_changes": "what makes it neutral", "about": "These values are gathered from the members' own records, and the series may have further members that aren't given here. A pair of members is compared in the methods that have both. The methods disagree on it if two put it in opposite orders, each by more than any stated margin, and it's otherwise too close to tell if one is within that margin. Signs are counted likewise. A percentage is null where the mean size is within the margin. Agreement between methods doesn't show that they're right.", "quantities": [{"quantity": "1000 over the mean static permittivity", "methods_and_checks": ["DFT in VASP at 0 K, in small ordered cells, from structures that the learned potential PET-MAD proposed. Each functional has its own relaxations. A ferroelectric cell's permittivity is that of one frozen domain. So a dopant or strain that makes it more polar can lower it here, and yet raise it at room temperature, by bringing the Curie point nearer. No such permittivity has a check against measurements. Of the checks against measurements that bear on such cells, r²SCAN+rVV10 passed 2 and missed 3, as the members' records say. It missed the check of changes with doping and alloying. A doped cell is one arrangement in one shape of cell, either of which can decide the sign of a change."], "members": [{"member": "1 Al for Ti", "note": "By formal charges, its ions' shifts give a polarisation in µC/cm² of 14.2 in r²SCAN+rVV10, 14.1 in PBEsol and 8.3 in the LDA. Its own record lists a doubt.", "r²SCAN+rVV10": 10.8, "PBEsol": 9.7, "LDA": 5.1}, {"member": "1 Ga for Ti", "note": "By formal charges, its ions' shifts give a polarisation in µC/cm² of 16.4 in r²SCAN+rVV10, 16.5 in PBEsol and 11 in the LDA. Its own record lists a doubt.", "r²SCAN+rVV10": 13.5, "PBEsol": 12.0, "LDA": 6.6}, {"member": "1 Sc for Ti", "note": "By formal charges, its ions' shifts give a polarisation in µC/cm² of 20.7 in r²SCAN+rVV10, 21.4 in PBEsol and 17.5 in the LDA. Its own record lists a doubt.", "r²SCAN+rVV10": 18.8, "PBEsol": 16.9, "LDA": 13.1}], "agreement": {"margin": 0.4, "all methods": {"on_each_member's_sign": {"agree": 3, "disagree": 0}, "on_each_pair's_order": {"agree": 3, "disagree": 0}}, "PBEsol against r²SCAN+rVV10": {"on_each_member's_sign": {"agree": 3, "disagree": 0}, "on_each_pair's_order": {"agree": 3, "disagree": 0}, "mean_difference": -1.5, "mean_absolute_difference_as_percent_of_the_mean_size": 10.4, "mean_absolute_difference_in_changes_between_members_as_percent_of_their_mean_size": 10.0}, "LDA against r²SCAN+rVV10": {"on_each_member's_sign": {"agree": 3, "disagree": 0}, "on_each_pair's_order": {"agree": 3, "disagree": 0}, "mean_difference": -6.1, "mean_absolute_difference_as_percent_of_the_mean_size": 42.5, "mean_absolute_difference_in_changes_between_members_as_percent_of_their_mean_size": 15.0}}}, {"quantity": "the permittivity between fields of ±1 MV/cm along the most polarisable axis", "methods_and_checks": ["DFT in VASP at 0 K, in small ordered cells, from structures that the learned potential PET-MAD proposed. Each functional has its own relaxations. Of the checks against measurements that bear on such cells, r²SCAN+rVV10 passed none and missed 1, as the members' records say. A doped cell is one arrangement in one shape of cell, either of which can decide the sign of a change."], "members": [{"member": "1 Al for Ti", "note": "The field switches it in every functional. Its own record lists a doubt.", "r²SCAN+rVV10": 217.0, "PBEsol": 219.0, "LDA": 186.0}, {"member": "1 Ga for Ti", "note": "The field switches it in every functional. Its own record lists a doubt.", "r²SCAN+rVV10": 226.0, "PBEsol": 230.0, "LDA": 199.0}, {"member": "1 Sc for Ti", "note": "The field switches it in the LDA. Its own record lists a doubt.", "r²SCAN+rVV10": 57.2, "PBEsol": 65.2, "LDA": 226.0}], "agreement": {"margin": 6.0, "all methods": {"on_each_member's_sign": {"agree": 3, "disagree": 0}, "on_each_pair's_order": {"agree": 1, "disagree": 2}}, "PBEsol against r²SCAN+rVV10": {"on_each_member's_sign": {"agree": 3, "disagree": 0}, "on_each_pair's_order": {"agree": 3, "disagree": 0}, "mean_difference": 4.67, "mean_absolute_difference_as_percent_of_the_mean_size": 2.8, "mean_absolute_difference_in_changes_between_members_as_percent_of_their_mean_size": 3.6}, "LDA against r²SCAN+rVV10": {"on_each_member's_sign": {"agree": 3, "disagree": 0}, "on_each_pair's_order": {"agree": 1, "disagree": 2}, "mean_difference": 36.9, "mean_absolute_difference_as_percent_of_the_mean_size": 45.3, "mean_absolute_difference_in_changes_between_members_as_percent_of_their_mean_size": 118.4}}}, {"quantity": "the gap, in eV", "methods_and_checks": ["DFT in VASP at 0 K, in small ordered cells, from structures that the learned potential PET-MAD proposed. Each functional has its own relaxations, but for the hybrids and any G₀W₀, which are on the r²SCAN+rVV10 structures. Of the checks against measurements that bear on such cells, HSE06 passed 1 and missed none, as the members' records say. A doped cell is one arrangement in one shape of cell, either of which can decide the sign of a change."], "members": [{"member": "1 Al for Ti", "note": "Its own record lists a doubt.", "r²SCAN+rVV10": 2.49, "PBEsol": 2.12, "LDA": 1.94, "HSE06": 3.6, "dielectric-dependent hybrid": 3.59}, {"member": "1 Ga for Ti", "note": "Its own record lists a doubt.", "r²SCAN+rVV10": 2.63, "PBEsol": 2.24, "LDA": 2.06, "HSE06": 3.76, "dielectric-dependent hybrid": 3.75}, {"member": "1 Sc for Ti", "note": "Its own record lists a doubt.", "r²SCAN+rVV10": 2.74, "PBEsol": 2.35, "LDA": 2.18, "HSE06": 3.87, "dielectric-dependent hybrid": 3.9}], "agreement": {"margin": 0.02, "all methods": {"on_each_member's_sign": {"agree": 3, "disagree": 0}, "on_each_pair's_order": {"agree": 3, "disagree": 0}}, "PBEsol against r²SCAN+rVV10": {"on_each_member's_sign": {"agree": 3, "disagree": 0}, "on_each_pair's_order": {"agree": 3, "disagree": 0}, "mean_difference": -0.383, "mean_absolute_difference_as_percent_of_the_mean_size": 14.6, "mean_absolute_difference_in_changes_between_members_as_percent_of_their_mean_size": 8.0}, "LDA against r²SCAN+rVV10": {"on_each_member's_sign": {"agree": 3, "disagree": 0}, "on_each_pair's_order": {"agree": 3, "disagree": 0}, "mean_difference": -0.56, "mean_absolute_difference_as_percent_of_the_mean_size": 21.4, "mean_absolute_difference_in_changes_between_members_as_percent_of_their_mean_size": 8.0}, "HSE06 against r²SCAN+rVV10": {"on_each_member's_sign": {"agree": 3, "disagree": 0}, "on_each_pair's_order": {"agree": 3, "disagree": 0}, "mean_difference": 1.12, "mean_absolute_difference_as_percent_of_the_mean_size": 42.9, "mean_absolute_difference_in_changes_between_members_as_percent_of_their_mean_size": 8.0}, "dielectric-dependent hybrid against r²SCAN+rVV10": {"on_each_member's_sign": {"agree": 3, "disagree": 0}, "on_each_pair's_order": {"agree": 3, "disagree": 0}, "mean_difference": 1.13, "mean_absolute_difference_as_percent_of_the_mean_size": 43.0, "mean_absolute_difference_in_changes_between_members_as_percent_of_their_mean_size": 24.0}}}]}